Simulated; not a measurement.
{"material": "amorphous SiO₂/largely crystalline HfO₂ with an oxide layer of Th, at 10.9×10¹⁴ cations/cm²", "family": "thinner and thicker dipole layers between amorphous silica and largely crystalline hafnia", "design": {"dopant": "Th", "codopant": null, "share": 50, "cations": 12}, "added_cations_1e14_per_cm2": {"Th": 10.88}, "method": "Learned potentials made this structure. NEP89 quenched the two films, and PET-MAD relaxed them, and then, with every mass set to 25 u, melted the middle of the stack at 5000 K, held it at 3200 K for 4.5 ps, cooled it to 1400 K in 9 ps and then to 100 K, and relaxed it. r²SCAN at 500 eV (PAW, Γ point, dipole correction) then relaxed it for up to 12 steps, towards 0.12 eV/Å. Atoms tagged 0 stayed where the potentials put them, and those tagged 2 moved as one body. The undoped stacks' and crystalline oxides' values were calculated beforehand in the DFT code, with the same PAW files. A threshold shift is the vacuum step of a blank, which is the same stack with a layer of HfO₂, less this stack's. The blank's layer has as many cations as this one. What HSE06 adds to the blank is taken from a blank with eight. No cell was tested for whether bonds still join the silica to the hafnia.", "check_against_measurements": "At this dose the method failed its check. With La, Al and Y, mean shifts from the blank were 0.37 V off, where predicting no shift gives 0.29, though the three came out in the measured order. From the stack with no layer, which wasn't the check's zero, they were 0.20 V off. The measured values were interpolated or scaled from other doses, and the other elements and quantities are unchecked at this one. No measured shift was compared for Th.", "limits": "There is no silicon channel, gate metal or fixed charge, and the layer was put at the interface by hand. The potentials have no explicit long-range electrostatics. PET-MAD's energies favour large dipoles more than r²SCAN's do, so it probably exaggerates differences between layers. The slab's free faces can set its gap. The melt's height is fixed by an assumed volume for each oxide, which the added thickness mostly repeats.", "note": "This is one small glass. Its step scatters from glass to glass by 0.6 to 1.2 V, depending on the layer, so only the mean of many is a prediction. A state's shares are as the DFT code divides it among the atoms, and another division would give other shares.", "zero_of_the_shifts": "The blank only adds HfO₂ to HfO₂, which should shift nothing, yet its vacuum step lies 0.41 ± 0.05 V from that of the stack with no layer, for an unknown cause. So the zero of these shifts is unsure by about that much, and those from the blank were mostly more negative than the measured ones.", "threshold_shift_of_all_cells_V": {"mean": -0.515, "standard_error": 0.069, "cells": 127, "mean_from_the_stack_with_no_layer": -0.105}, "r2SCAN": {"vacuum_step_hafnia_less_silica_eV": -1.211, "slab_gap_eV": 4.03, "highest_filled_state_shares": {"O": 0.92, "Si": 0.0, "Hf": 0.01, "Th": 0.06}, "lowest_empty_state_shares": {"O": 0.38, "Si": 0.0, "Hf": 0.62, "Th": 0.0}, "threshold_shift_V": -0.918, "largest_force_left_eV_per_angstrom": 0.101, "dopants": {"Th": {"effective_coordination_number": 5.86, "oxygen_bond_angstrom": 2.352, "share_of_its_oxygens_on_Si": 0.34, "share_of_its_oxygens_on_Hf": 0.45}}, "Si_O_Si_bridges": 41, "oxygens_on_one_Si": 14, "O_O_bonds": 0}, "structure_from_the_learned_potentials": {"cell_angstrom": [10.5, 10.5, 31.0], "elements": "O Si O O O O O O O O O O O Si Si Si O O Si Si O O O O Si Si O Si Si O Si O Si O O O O Si O Si Si O O O Si O O O O O Si O O O O O O O Si O Si O Si O O Si Si Si Si O O O O Hf O O O Hf O O O Hf O O Hf O O Hf Hf O O Hf O O O O Hf O O O O Hf Hf O Hf O Hf Hf O Hf O O O Hf O O Hf O O Hf O O O Hf Hf O Hf O O O O Hf Hf O O Hf O O O O O Hf O O O Th O O O O O Th Th O Th O Th O O O O Th O Th O O O O Th O O Th Th O O O Th Th O O", "tags": "100110001110111100110010000011100110110001111101011010011110000111001100121121222111221122211111122121222221211212221121221121112212211221112221111111111111111111111111111111111111", "positions_angstrom": [[8.361, 0.306, 11.236], [8.002, 7.991, 5.924], [7.133, 3.147, 7.295], [7.977, 6.569, 9.377], [1.52, 7.091, 10.388], [8.863, 3.274, 5.387], [6.727, 7.056, 5.537], [1.797, 2.548, 8.374], [0.048, 9.627, 11.991], [6.958, 6.253, 15.447], [4.947, 9.416, 13.072], [3.029, 1.208, 6.46], [2.618, 8.142, 12.978], [5.447, 2.614, 12.732], [2.76, 3.405, 13.852], [5.642, 9.491, 14.522], [7.755, 9.486, 5.262], [6.931, 1.698, 5.038], [5.114, 5.172, 11.383], [5.836, 7.18, 16.287], [6.109, 5.636, 7.67], [7.339, 0.576, 7.398], [0.039, 2.808, 10.483], [2.779, 5.827, 8.276], [5.842, 5.8, 6.083], [6.678, 1.872, 8.165], [9.803, 2.257, 7.843], [6.895, 0.259, 5.84], [4.855, 9.156, 9.418], [8.882, 9.448, 21.033], [0.826, 3.868, 11.446], [10.271, 7.116, 8.055], [10.006, 3.238, 6.524], [10.306, 9.761, 18.746], [5.875, 5.721, 12.691], [5.298, 10.439, 5.842], [6.144, 5.211, 10.155], [6.863, 0.743, 10.748], [10.113, 4.796, 6.97], [2.876, 5.554, 6.676], [8.895, 7.682, 8.713], [4.903, 3.57, 11.553], [1.78, 3.089, 12.542], [6.094, 10.09, 9.936], [9.751, 10.084, 10.653], [10.132, 4.183, 18.463], [8.03, 8.326, 7.509], [3.821, 5.978, 10.852], [1.516, 6.285, 6.091], [9.782, 9.948, 14.947], [3.534, 9.307, 12.26], [4.183, 9.732, 8.008], [7.07, 1.981, 9.715], [0.881, 2.665, 5.875], [4.234, 6.1, 5.952], [9.297, 8.72, 9.891], [6.87, 7.996, 17.229], [3.83, 9.059, 10.661], [2.492, 5.916, 9.889], [3.01, 3.944, 6.482], [10.464, 6.344, 6.631], [6.355, 4.455, 5.268], [4.367, 0.51, 7.045], [10.33, 4.927, 12.193], [0.106, 0.488, 9.59], [6.4, 6.341, 9.067], [2.219, 2.569, 6.794], [7.271, 3.165, 5.682], [0.357, 2.034, 9.08], [5.509, 7.694, 9.154], [9.401, 7.14, 5.625], [5.075, 1.674, 7.948], [5.582, 1.795, 20.125], [9.148, 10.184, 25.534], [7.486, 5.99, 19.203], [0.361, 7.45, 22.313], [5.648, 8.72, 24.141], [9.303, 6.125, 21.789], [2.148, 0.943, 23.954], [2.149, 3.468, 24.142], [7.399, 0.977, 25.91], [9.345, 0.672, 21.927], [2.084, 10.102, 20.104], [7.419, 10.382, 18.644], [7.398, 7.602, 24.43], [3.897, 6.228, 25.902], [3.894, 2.113, 22.282], [3.922, 8.797, 20.424], [2.149, 10.185, 25.535], [3.9, 9.036, 25.962], [9.146, 0.938, 23.951], [7.385, 2.997, 20.507], [7.786, 2.688, 18.588], [3.523, 1.697, 18.029], [5.918, 9.543, 20.945], [3.874, 7.387, 22.314], [9.125, 0.917, 18.308], [3.899, 0.978, 25.905], [2.149, 8.718, 24.143], [0.528, 4.902, 21.967], [5.649, 6.194, 23.949], [2.159, 0.976, 21.777], [3.898, 2.353, 24.435], [9.148, 3.463, 24.146], [5.649, 4.937, 25.531], [7.395, 3.788, 25.96], [3.897, 7.604, 24.432], [0.671, 6.2, 18.325], [7.397, 9.036, 25.957], [5.428, 0.738, 21.876], [3.725, 10.124, 21.976], [0.4, 3.785, 25.96], [7.414, 6.953, 22.065], [5.649, 10.186, 25.534], [9.15, 8.715, 24.142], [0.396, 6.226, 25.91], [0.323, 3.557, 20.443], [1.692, 7.774, 17.515], [9.152, 6.187, 23.95], [0.409, 8.828, 20.553], [2.143, 6.192, 23.952], [3.899, 3.787, 25.96], [9.498, 6.513, 17.184], [2.15, 6.123, 21.723], [0.398, 7.598, 24.436], [6.019, 4.348, 20.858], [5.456, 6.09, 21.757], [9.458, 1.756, 20.192], [0.399, 9.034, 25.962], [7.398, 6.229, 25.902], [0.575, 10.145, 22.104], [2.148, 4.936, 25.534], [7.397, 2.35, 24.436], [2.132, 7.593, 20.312], [1.989, 2.385, 20.282], [0.399, 2.35, 24.434], [5.648, 3.47, 24.14], [3.725, 4.93, 21.541], [0.35, 1.501, 17.31], [4.286, 9.629, 18.598], [5.651, 0.944, 23.953], [9.149, 4.935, 25.534], [0.396, 0.975, 25.906], [7.414, 1.724, 22.164], [4.631, 6.292, 16.837], [5.686, 1.143, 17.691], [5.221, 7.188, 20.105], [6.016, 1.218, 12.055], [8.872, 7.054, 13.379], [2.76, 0.203, 12.442], [5.469, 3.564, 17.958], [8.079, 0.98, 14.43], [0.309, 3.428, 16.166], [8.802, 4.306, 15.453], [2.689, 6.95, 15.568], [9.998, 2.028, 14.256], [2.117, 10.325, 17.768], [1.585, 5.219, 16.779], [2.273, 9.842, 15.601], [8.84, 4.264, 21.075], [0.636, 7.315, 14.657], [7.324, 8.236, 19.595], [8.095, 1.34, 16.527], [0.527, 7.295, 12.351], [4.977, 8.226, 15.329], [1.799, 4.543, 10.359], [4.191, 2.602, 13.74], [2.76, 4.971, 14.197], [9.017, 7.95, 15.499], [2.045, 2.491, 15.017], [1.757, 5.015, 19.748], [1.209, 0.426, 13.969], [3.947, 3.565, 19.587], [7.253, 9.244, 14.388], [6.802, 3.041, 13.554], [0.363, 2.17, 22.293], [7.869, 5.121, 13.509], [7.668, 4.825, 17.517], [9.893, 7.023, 19.99], [5.619, 0.385, 15.372]]}, "structure_after_r2SCAN": {"cell_angstrom": [10.5, 10.5, 31.0], "elements": "O Si O O O O O O O O O O O Si Si Si O O Si Si O O O O Si Si O Si Si O Si O Si O O O O Si O Si Si O O O Si O O O O O Si O O O O O O O Si O Si O Si O O Si Si Si Si O O O O Hf O O O Hf O O O Hf O O Hf O O Hf Hf O O Hf O O O O Hf O O O O Hf Hf O Hf O Hf Hf O Hf O O O Hf O O Hf O O Hf O O O Hf Hf O Hf O O O O Hf Hf O O Hf O O O O O Hf O O O Th O O O O O Th Th O Th O Th O O O O Th O Th O O O O Th O O Th Th O O O Th Th O O", "tags": "100110001110111100110010000011100110110001111101011010011110000111001100121121222111221122211111122121222221211212221121221121112212211221112221111111111111111111111111111111111111", "positions_angstrom": [[8.319, 0.301, 11.207], [8.002, 7.991, 5.924], [7.133, 3.147, 7.295], [7.996, 6.543, 9.367], [1.462, 7.121, 10.287], [8.863, 3.274, 5.387], [6.727, 7.056, 5.537], [1.797, 2.548, 8.374], [0.042, 9.692, 11.927], [6.89, 6.265, 15.193], [4.938, 9.297, 12.816], [3.029, 1.208, 6.46], [2.514, 8.16, 12.847], [5.367, 2.591, 12.604], [2.716, 3.432, 13.753], [5.582, 9.474, 14.28], [7.755, 9.486, 5.262], [6.931, 1.698, 5.038], [5.014, 5.12, 11.333], [5.764, 7.168, 16.018], [6.109, 5.636, 7.67], [7.339, 0.576, 7.398], [-0.01, 2.766, 10.458], [2.779, 5.827, 8.276], [5.842, 5.8, 6.083], [6.678, 1.872, 8.165], [9.803, 2.257, 7.843], [6.895, 0.259, 5.84], [4.844, 9.114, 9.377], [8.697, 9.375, 20.738], [0.772, 3.85, 11.395], [10.271, 7.116, 8.055], [10.006, 3.238, 6.524], [10.092, 9.681, 18.421], [5.71, 5.621, 12.679], [5.298, 10.439, 5.842], [6.13, 5.223, 10.177], [6.811, 0.71, 10.7], [10.113, 4.796, 6.97], [2.876, 5.554, 6.676], [8.895, 7.682, 8.713], [4.814, 3.502, 11.391], [1.765, 3.063, 12.436], [6.086, 10.048, 9.884], [9.724, 10.105, 10.608], [9.995, 4.116, 18.181], [8.03, 8.326, 7.509], [3.751, 5.954, 10.806], [1.516, 6.285, 6.091], [9.742, 9.954, 14.714], [3.468, 9.272, 12.113], [4.183, 9.732, 8.008], [7.06, 1.976, 9.713], [0.881, 2.665, 5.875], [4.234, 6.1, 5.952], [9.272, 8.714, 9.897], [6.79, 7.971, 16.979], [3.738, 8.99, 10.525], [2.426, 5.925, 9.856], [3.01, 3.944, 6.482], [10.464, 6.344, 6.631], [6.355, 4.455, 5.268], [4.367, 0.51, 7.045], [10.26, 4.888, 12.136], [0.078, 0.466, 9.522], [6.41, 6.326, 9.072], [2.219, 2.569, 6.794], [7.271, 3.165, 5.682], [0.358, 2.02, 9.061], [5.526, 7.672, 9.12], [9.401, 7.14, 5.625], [5.075, 1.674, 7.948], [5.42, 1.726, 19.799], [8.949, 10.115, 25.198], [7.352, 5.949, 18.993], [0.164, 7.386, 21.989], [5.448, 8.652, 23.804], [9.094, 6.048, 21.445], [1.948, 0.874, 23.618], [1.949, 3.4, 23.806], [7.199, 0.908, 25.574], [9.146, 0.608, 21.599], [1.883, 10.016, 19.818], [7.242, 10.359, 18.356], [7.198, 7.533, 24.094], [3.697, 6.159, 25.566], [3.692, 2.057, 21.934], [3.733, 8.722, 20.116], [1.949, 10.117, 25.199], [3.7, 8.967, 25.626], [8.947, 0.869, 23.615], [7.2, 2.934, 20.198], [7.632, 2.641, 18.278], [3.404, 1.664, 17.768], [5.726, 9.476, 20.656], [3.682, 7.331, 21.988], [8.958, 0.871, 17.986], [3.699, 0.909, 25.569], [1.949, 8.65, 23.807], [0.325, 4.847, 21.657], [5.449, 6.126, 23.613], [1.957, 0.902, 21.453], [3.698, 2.284, 24.099], [8.948, 3.395, 23.81], [5.449, 4.868, 25.195], [7.196, 3.719, 25.624], [3.697, 7.535, 24.096], [0.535, 6.18, 18.083], [7.198, 8.967, 25.621], [5.235, 0.682, 21.54], [3.535, 10.073, 21.65], [0.2, 3.716, 25.624], [7.219, 6.91, 21.78], [5.45, 10.118, 25.198], [8.95, 8.646, 23.806], [0.196, 6.157, 25.574], [0.131, 3.488, 20.137], [1.512, 7.763, 17.258], [8.952, 6.118, 23.613], [0.213, 8.766, 20.252], [1.943, 6.123, 23.616], [3.699, 3.718, 25.624], [9.359, 6.451, 16.946], [1.954, 6.053, 21.403], [0.198, 7.53, 24.1], [5.836, 4.268, 20.584], [5.276, 6.023, 21.432], [9.276, 1.688, 19.88], [0.199, 8.966, 25.626], [7.198, 6.16, 25.566], [0.372, 10.09, 21.795], [1.948, 4.867, 25.197], [7.197, 2.282, 24.1], [1.938, 7.51, 19.98], [1.779, 2.29, 19.942], [0.199, 2.281, 24.098], [5.448, 3.401, 23.804], [3.544, 4.878, 21.249], [0.211, 1.452, 17.023], [4.091, 9.561, 18.313], [5.451, 0.875, 23.617], [8.949, 4.866, 25.198], [0.196, 0.906, 25.57], [7.222, 1.669, 21.853], [4.59, 6.254, 16.582], [5.56, 1.141, 17.37], [5.045, 7.124, 19.79], [5.921, 1.159, 11.977], [8.787, 7.07, 13.178], [2.784, 0.213, 12.295], [5.326, 3.537, 17.696], [8.055, 0.961, 14.113], [0.158, 3.443, 15.96], [8.632, 4.258, 15.25], [2.597, 6.957, 15.392], [9.956, 2.035, 13.98], [1.955, 10.339, 17.529], [1.486, 5.204, 16.556], [2.23, 9.794, 15.4], [8.656, 4.179, 20.77], [0.531, 7.233, 14.483], [7.144, 8.218, 19.317], [7.942, 1.28, 16.219], [0.423, 7.292, 12.224], [4.9, 8.235, 15.112], [1.69, 4.564, 10.29], [4.156, 2.65, 13.659], [2.704, 5.01, 14.001], [8.966, 7.951, 15.333], [1.992, 2.531, 14.913], [1.6, 4.936, 19.476], [1.202, 0.449, 13.812], [3.742, 3.479, 19.314], [7.193, 9.238, 14.189], [6.764, 3.011, 13.339], [0.166, 2.108, 21.973], [7.8, 5.104, 13.302], [7.425, 4.798, 17.276], [9.724, 6.962, 19.686], [5.486, 0.392, 15.056]]}, "run_times": ["melt and quench of 2 cells with the learned potential PET-MAD, 64 runs (180 atoms): 2,198 to 5,347 s each on 4 vCPUs (AMD EPYC, Intel Xeon).", "r²SCAN relaxation, 127 runs (180 atoms): 214 to 1,680 s each on 16 vCPUs (AMD EPYC, Intel Xeon).", "HSE06 single point, 4 runs (180 atoms): 546 to 1,137 s each on 16 vCPUs (AMD EPYC, Intel Xeon)."]}